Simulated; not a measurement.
{"formula": "Ti6MnAs2", "space_group": "P-62m", "property": "optical response and colour of a metal", "method": {"name": "r²SCAN", "program": "dft", "known_error": "In our tests on 21 metals, its reflectance near 633 nm missed the measured one by 4 percentage points in the median, but by 19 to 28 in copper, TiN and AuAl₂, and in an earlier test by 38 in VN."}, "notes": ["The spectrum is that of independent particles, without local fields or spin–orbit coupling. The free electrons' damping isn't calculated, but taken as 0.1 eV. The transitions between bands are smeared by 0.1 eV, and their lifetimes, which would smooth peaks and dips, are left out.", "A reflectance is a flat surface's at normal incidence, and the colour is that of its mirror reflection in daylight. They and ε are means over polarisations. The film is free-standing and has that mean ε, and the sunlight is AM1.5G. The sphere is far smaller than the wavelength, and a value for a range is a mean over photon energy.", "These are the figures of the magnetic order that is given, and can change much with that order. The plasma energy and colour can be far off if the moments are false.", "The lowest plasmon is taken as the first energy at which ε₁ rises through zero with an ε₂ under 2, or under 5 if that zero is sharp. The strongest peak of energy loss can lie far higher. Over 8 eV ε₁ often grazes zero, so the plasmon can be many eV wide, and another zero could have counted. Its energy hasn't been tested against measurement.", "The remaining notes are on the crystal's structure and ground state.", "r²SCAN can give a metal moments that are too large, or that the real one lacks, and can choose the wrong order."], "values": {"unscreened_plasma_energy_of_free_electrons_eV": 2.49, "least_unscreened_plasma_energy_over_polarisations_eV": 1.69, "polarisation_of_plasmon_and_onset": "along c", "lowest_plasmon_eV": 18.43, "interband_onset_eV": null, "reflectance_percent": {"450 nm": 49, "550 nm": 52, "633 nm": 57, "650 nm": 58}, "permittivity_at_633_nm": {"ε1": -2.4, "ε2": 22}, "interband_ε2": {"0.5 eV": 66, "0.75 eV": 53, "1 eV": 38, "1.25 eV": 37, "1.5 eV": 34, "2 eV": 21, "3 eV": 17, "5 eV": 9.7}, "plasmonic_quality_−ε1/ε2_at_633_nm": 0.11, "colour_CIELAB": {"L*": 78, "a*": 3, "b*": 4, "C*": 5}, "sunlight_absorbed_by_an_opaque_piece_percent": 42, "daylight_through_a_10_nm_film_percent": 24, "width_of_hyperbolic_range_eV": 0.0, "absorption_of_a_small_sphere_in_water_um2_per_um3": {"400 to 700 nm": 14, "700 to 1350 nm": 3.9}, "mean_interband_ε2_from_800_to_2500_nm": 44}, "structure": {"cell": {"a": 6.907, "c": 3.445}, "sites": [["Ti", "3f", 0.412, 0, 0], ["Ti", "3g", 0.7515, 0, 0.5], ["Mn", "1a", 0, 0, 0], ["As", "2d", "1/3", "2/3", 0.5]], "relaxed_in": "r²SCAN", "starting_structure": "a calculated one from the Open Quantum Materials Database"}, "ground_state": {"method": "r²SCAN", "program": "dft", "energy_above_hull_meV_per_atom": 38, "magnetic_order": "ferromagnetic"}, "notes_on_the_results": {"notes": ["The free electrons' plasma energy is 2.49 eV (1.7 across c and 3.6 along c). The plasmon is given for light polarised along c, where the crystal conducts best. That polarisation's ε₁ first rises through zero at 0.46 eV, but with an ε₂ of 60 that is too damped to count as a plasmon. The lowest zero that is sharp, or has little loss, is the plasmon at 18.43 eV.", "For light polarised along c, the ε₂ of the transitions between bands is already over 1 at 0.3 eV, the lowest energy that is looked at, so no onset is given. A clear window, in which it stays under 1 just above the plasmon, is looked for only where the plasmon lies under 5 eV.", "At 633 nm, depending on the polarisation, it reflects 58% across c and 55% along c, a contrast of 3 points.", "The absorption of a small sphere of it in water has no strong, clear peak between 0.5 and 5 eV, but rises to 54 μm² per μm³ by 5 eV. The sphere's plasmon needs ε₁ near −3.5 and a small ε₂.", "From 2.74 eV to 3.26 eV, ε₁ is negative for one polarisation and positive for another, and that is the widest of several such stretches. But to count as hyperbolic it has to be larger in size than ε₂ in both, and no such range is 0.05 eV wide. Within that stretch it comes nearest at 3.12 eV, where ε is 1.5 + 17i across c and −1.1 + 15i along c."]}, "run_times": {"this_property": ["r²SCAN single point with independent-particle optics (9 atoms, 896 k-points, 141 bands, k·p interpolation between the k-points, spin-polarised): 4.3 min on 4 vCPUs (AMD EPYC)."]}}